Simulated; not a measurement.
{"formula": "YbC2", "space_group": "I4/mmm", "property": "surface energy and work function", "of": {"face": "(0 0 1)", "termination": "C, with Yb at 0.64 Å beneath it as cut"}, "method": {"name": "r²SCAN on a slab", "program": "dft", "known_error": "In our r²SCAN tests on four faces of Fe and Ni, work functions were 0.25 to 1.0 eV too low, and Fe's mean surface energy matched measurement; other magnets' are untested."}, "notes": ["The slab was started in the crystal's magnetic order, and no other was tried at the face.", "The surface stress is rough: in our test on one face of a metal, it went from 0.8 to 1.9 N/m with the mesh and the thickness.", "The cut breaks 14.7 Yb–C (2.45 Å) bonds per nm², for the two new faces together.", "The slab is bare and stoichiometric. A learned potential (PET-OMat) chose its cut and starting positions, from which r²SCAN relaxed it. A reconstruction may have been missed, and no other thickness was tried.", "The values leave out spin–orbit coupling.", "The remaining notes are on the crystal's structure and ground state.", "r²SCAN binds trivalent Yb too weakly, by about 0.6 eV for each Yb atom beyond its usual error, and divalent YbCl₂ by 0.4, in our tests against measurement. It also puts Yb's filled 4f levels too high, which narrows the gap of a compound of divalent Yb or closes it."], "caution": "Some of these results are doubtful; see the notes after them.", "values": {"surface_energy_J_per_m2": 1.03, "work_function_eV": 4.39, "tensile_surface_stress_averaged_over_directions_N_per_m": 1.0, "outer_atoms_move_out_from_slab_middle_A": {"C": -0.02}}, "structure": {"cell": {"a": 3.682, "c": 6.177}, "sites": [["Yb", "2a", 0, 0, 0], ["C", "4e", 0, 0, 0.397]], "relaxed_in": "r²SCAN", "starting_structure": "a calculated one from the Materials Project", "slab": {"atoms": 12, "thickness_A": 12.4, "surface_cell": {"a": 3.68, "b": 3.68, "gamma": 90.0}}}, "ground_state": {"method": "r²SCAN", "program": "dft", "energy_above_hull_meV_per_atom": 3, "magnetic_order": "ferromagnetic", "kind_of_order_is_decided_in_this_method": false}, "notes_on_the_results": {"notes": ["Those differ slightly, which adds to the error of any difference between the runs, and can by itself fail a check.", "The remaining notes are on the crystal's structure and ground state.", "The magnetic order is undecided, since the lowest states are too close to rank with confidence. DFT often gives a metal weak moments that the real one lacks, so this one's may not be real.", "Spin–orbit coupling takes the ground state's density of states at the Fermi level from 1.06 to 1.80 per eV per atom. So large a change may come from a sharp peak, and is then unreliable.", "Spin–orbit coupling takes the ground state's largest spin moment from 0.28 to 0.17 μB."]}, "run_times": {"this_property": ["The learned potential PET-OMat, first guess at the structure, which DFT may not use (3 atoms): 6 s on 4 vCPUs (AMD EPYC).", "The learned potential PET-OMat, screening and relaxations of candidate slabs, 3 runs (at most 96 atoms): from 28 s (1 face) to 2.6 min (13 faces) on 16 vCPUs (AMD EPYC), summing to 4.0 min.", "r²SCAN relaxation in a fixed cell, 2 runs (12 atoms, spin-polarised, cell with vacuum): 2.0 min (81 k-points, 4 steps) and 2.1 min (100 k-points, 5 steps) on 16 vCPUs (AMD EPYC).", "r²SCAN single point, 2 runs (12 atoms, spin-polarised, cell with vacuum): 1.7 min (196 k-points) and 4.0 min (225 k-points) on 16 vCPUs (AMD EPYC).", "r²SCAN single point (3 atoms, 4,900 k-points, spin-polarised): 2.0 min on 4 vCPUs (AMD EPYC).", "r²SCAN single point (3 atoms, 4,725 k-points, spin-polarised): 68 s on 4 vCPUs (AMD EPYC).", "r²SCAN single point, 2 runs (spin-polarised): 65 s (6 atoms, 2,646 k-points) and 2.7 min (24 atoms, 126 k-points, cell with vacuum) on 16 vCPUs.", "r²SCAN relaxation in a fixed cell (24 atoms, 54 k-points, spin-polarised, cell with vacuum, 6 steps): 2.2 min on 16 vCPUs (AMD EPYC).", "Together these used 5.5 vCPU-hours.", "These runs were for 3 cuts of its faces together."]}}